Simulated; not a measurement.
{"formula": "LiSr2RuN4", "space_group": "P2_1/m", "property": "Mössbauer parameters", "of": {"nucleus": "99Ru"}, "method": {"name": "r²SCAN", "program": "dft", "known_error": "In our tests its isomer shifts missed 11 measured ones by 0.06 mm/s on average, of a range of 1.9."}, "notes": ["The parameters are for atoms at rest. Velocities are for the γ ray of 89.4 keV. The coupling is eQVzz, for the excited level's tabulated quadrupole moment Q of +231 mb (Stone, IAEA, INDC(NDS)-0833, 2021).", "The hyperfine field rests on the calculated magnetic order, leaves out its orbital and dipolar parts, which can be as large, and isn't given as a value. In our tests on two oxides, with parallel spins, it was 0.9 and 2.9 times the measured one.", "The isomer shift is against Ru metal, from the density at the nucleus by a straight line that is fitted to the measured shifts of 11 sites. Four of those are complex ions, which we calculated in salts of our own choice. We haven't compared this nucleus's calculated couplings with measured ones.", "The gradients are those of the magnetic state, whose order, uneven filling of the orbitals or slight distortion can give a site a gradient or an asymmetry that the structure's symmetry forbids.", "The gradient at Ru depends on how its open d shell is filled, which spin–orbit coupling, left out here, can change. In our tests on four salts of Fe with nearly degenerate d orbitals, the splittings were mostly 1.6 to 3 times too large.", "The remaining notes are on the crystal's structure and ground state.", "r²SCAN can choose the wrong magnetic order, or give one to a crystal that really has none."], "caution": "The crystal's structure or ground state is in some doubt; see the notes after the results.", "structure": {"cell": {"a": 6.137, "b": 5.777, "c": 6.878, "beta": 106.54}, "sites": [["Li", "2e", 0.1925, 0.25, 0.3107], ["Sr", "2e", 0.725, 0.25, 0.4316], ["Sr", "2e", 0.7637, 0.25, 0.9415], ["Ru", "2e", 0.2226, 0.25, 0.8009], ["N", "2e", 0.3813, 0.25, 0.0646], ["N", "2e", 0.3954, 0.25, 0.6247], ["N", "4f", 0.0297, 0.0055, 0.7491]], "relaxed_in": "r²SCAN", "starting_structure": "a guess, made by putting other elements into another crystal's structure, and relaxing or resizing it with learned potentials"}, "values": {"sites": {"Ru": {"isomer_shift_mm_per_s": 0.74, "quadrupole_coupling_mm_per_s": -0.56, "Vzz_1e21_V_per_m2": -7.26, "asymmetry": 0.02, "Vzz_axis": "at 62° to its shortest bond (to N)", "contact_hyperfine_field_T": null}}}, "ground_state": {"method": "r²SCAN", "program": "dft", "energy_above_hull_meV_per_atom": 0, "magnetic_order": "antiferromagnetic"}, "notes_on_the_results": {"notes": ["At Ru the calculation gives a contact hyperfine field of size 12.1 T.", "By Löwdin's projections, Ru's d orbitals hold 6.33 electrons, and dxy + dx²−y² − (dxz + dyz)/2 − dz² is −0.14, with z along the axis of Vzz. These counts move charge from anions to cations, so they compare only between sites with like neighbours, and to about 0.03 electron. A positive imbalance makes Vzz more positive, but uneven p orbitals, which aren't counted, often outweigh it.", "The remaining notes are on the crystal's structure and ground state.", "Calculated moments can open a gap as narrow as this crystal's in one that is really a metal, as r²SCAN's do in TaSe₂, though a real gap may also be wider.", "The ground state leaves out spin–orbit coupling, which is strong on Ru, and can change or remove the moments, and with them the order and any gap."]}, "run_times": {"this_property": ["r²SCAN single point with electric field gradients (32 atoms, 105 k-points, spin-polarised): 24 s on 16 vCPUs (AMD EPYC).", "r²SCAN single point (32 atoms, 105 k-points, spin-polarised): 69 s on 16 vCPUs (Intel Xeon).", "Together these used 25 vCPU-minutes."]}}